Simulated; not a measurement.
{"formula": "LaHfNbO6", "space_group": "P-31c", "property": "band gap", "method": {"name": "HSE06, without phonons or spin–orbit coupling, but for the values that name the coupling", "program": "dft"}, "notes": ["The change that spin–orbit coupling makes to the gap is from HSE06 made self-consistent with it."], "structure": {"cell": {"a": 5.392, "c": 10.233}, "sites": [["La", "2b", 0, 0, 0], ["Hf", "2c", "1/3", "2/3", 0.25], ["Nb", "2d", "2/3", "1/3", 0.25], ["O", "12i", 0.0117, 0.3742, 0.6424]], "relaxed_in": "r²SCAN", "starting_structure": "a calculated one from the Alexandria database"}, "values": {"band_gap_eV": 5.39, "gap_type": "direct", "valence_top_at": "M", "conduction_bottom_at": "M", "least_direct_gap_eV": 5.39, "band_gap_with_spin_orbit_eV": 5.38, "least_direct_gap_with_spin_orbit_eV": 5.38}, "ground_state": {"method": "r²SCAN", "program": "dft", "energy_above_hull_meV_per_atom": 69, "band_gap_eV": 4.29, "band_gap_with_spin_orbit_eV": 4.26, "magnetic_order": "none"}, "notes_on_the_results": {"on_the_method": {"known_error": "In our tests on 35 oxides of early transition metals to which it gave over 4 eV, HSE06's gap was always wider than the measured one, mostly an edge of absorption, by 1.0 eV on average."}}, "run_times": {"this_property": ["HSE06 single point with band energies, 2 runs (18 atoms, bands at 2 k-points): 19 s (18 k-points) and 25 s (32 k-points) on 16 vCPUs (AMD EPYC).", "HSE06+SOC single point with band energies (18 atoms, 18 k-points, bands at 2 k-points): 1.7 min on 32 vCPUs (AMD EPYC).", "Together these used 66 vCPU-minutes."]}}